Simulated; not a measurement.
{"formula": "Li2ZrF6", "space_group": "P-31m", "property": "relaxed structure and ground state", "method": {"name": "vdW-DF3-opt2", "program": "VASP 6.6.1", "in_general": "The crystal is relaxed with density functional theory in VASP, a plane-wave PAW code, using vdW-DF3-opt2, a nonlocal van der Waals functional, with spin. DFT starts from a learned potential's guess (PET-MAD or PET-OMat) where that lies near the starting structure, and from the starting structure too where the guess goes far. A few collinear magnetic orders are tried wherever a moment survives, and the relaxation keeps the starting symmetry unless such an order lowers it. All this is at 0 K, for perfectly ordered crystals, without zero-point energy, spin–orbit coupling or a Hubbard U. VASP gives the energies, forces and stresses, and our own optimiser moves the atoms and the cell, with the stress corrected for the finite cutoff."}, "values": {"volume_Å3_per_atom": 11.07, "density_g_per_cm3": 3.65, "formation_energy_eV_per_atom": -3.576, "band_gap_eV": 6.79, "least_direct_gap_eV": 6.87, "magnetic_order": "none"}, "structure": {"cell": {"a": 4.973, "c": 4.653}, "sites": [["Li", "2c", "1/3", "2/3", 0], ["Zr", "1b", 0, 0, 0.5], ["F", "6k", 0.3301, 0, 0.2436]], "relaxed_in": "vdW-DF3-opt2", "starting_structure": "a measured one from the Crystallography Open Database", "before_relaxation": {"space_group": "P-31m", "cell": {"a": 4.973, "c": 4.658}, "sites": [["Li", "2c", "1/3", "2/3", 0], ["Zr", "1b", 0, 0, 0.5], ["F", "6k", 0.3276, 0, 0.245]]}}, "measured": ["Measured at an unlisted temperature: a = 4.973 Å and c = 4.658 Å (Brunton, Acta Crystallographica B 29, 2294, 1973; COD 2106851). The relaxed volume is 0.1% smaller. In the measured cell, the relaxed fractional coordinates put every atom within 0.02 Å of its measured place."], "notes_on_the_results": {"notes": ["Relaxed Li₂ZrF₆: space group P-31m, 9 atoms in the primitive cell, 11.07 Å³ per atom, 3.65 g/cm³", "Neighbours: Li has 6 F at 2.01 Å [LiF₆ octahedron]. Zr has 6 F at 2.03 Å [ZrF₆ octahedron]. F has 2 Li at 2.01 Å and 1 Zr at 2.03 Å. The shortest Li–Li distance is 2.87 Å and Li–Zr 3.70 Å.", "Formation energy: −3.576 eV per atom, from bcc Li (space group Im-3m), hcp Zr (space group P6_3/mmc) and F₂ molecules.", "Magnetism: no moments survive from a start with parallel spins.", "Band gap (vdW-DF3-opt2): 6.79 eV, indirect, from Γ to M. The least direct gap is 6.87 eV, at a point near k = (0.44, 0, 0). Here k is in the reciprocal axes of the conventional cell."]}, "run_times": {"this_calculation": ["VASP, vdW-DF3-opt2 single point, 2 runs (9 atoms): 20 s (4×4×4 k-mesh, spin-polarised, light settings) and 30 s (252 k-points) on 16 vCPUs (AMD EPYC).", "The learned potential PET-OMat, finite-difference Hessian to precondition DFT's relaxation (9 atoms): 10 s on 4 vCPUs (AMD EPYC).", "VASP, vdW-DF3-opt2 relaxation (9 atoms, 4×4×4 k-mesh, 3 steps): 56 s on 16 vCPUs (AMD EPYC).", "VASP, vdW-DF3-opt2 single point with band energies (9 atoms, 5×5×5 k-mesh, bands at 140 k-points): 45 s on 16 vCPUs (AMD EPYC).", "Together these used 41 vCPU-minutes."]}}